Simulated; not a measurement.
{"formula": "La3ZrN4", "space_group": "Cmmm", "property": "electric field gradients and quadrupole couplings", "method": {"name": "r²SCAN", "program": "dft", "known_error": "In our tests on 74 crystals, 83 quadrupole couplings of various elements lay typically 10% from the measured ones, and within 25% four times in five, though small ones can be far off."}, "notes": ["The gradients are for atoms at rest. Vzz is the tensor's principal value of largest size. A coupling is the size of eQVzz/h, for the isotope's tabulated quadrupole moment Q (Stone, IAEA, INDC(NDS)-0833, 2021). A site's number counts its element's sites in the structure's order."], "caution": "Some of these results are doubtful; see the notes after them.", "values": {"sites": {"La1": {"Vzz_1e21_V_per_m2": -10.2, "asymmetry": 0.65, "isotope": "139La", "quadrupole_coupling_size_MHz": 50.7, "highest_NQR_line_MHz": 10.4}, "La2": {"Vzz_1e21_V_per_m2": -14.7, "asymmetry": 0.72, "isotope": "139La", "quadrupole_coupling_size_MHz": 73.4, "highest_NQR_line_MHz": 14.9}, "Zr": {"Vzz_1e21_V_per_m2": -7.83, "asymmetry": 0.36, "isotope": "91Zr", "quadrupole_coupling_size_MHz": 33.3, "highest_NQR_line_MHz": 9.76}, "N1": {"Vzz_1e21_V_per_m2": -2.01, "asymmetry": 0.25, "Vzz_axis": "along b (towards a neighbouring La)", "isotope": "14N", "quadrupole_coupling_size_MHz": 0.992, "highest_NQR_line_MHz": 0.807}, "N2": {"Vzz_1e21_V_per_m2": 1.74, "asymmetry": 0.37, "Vzz_axis": "along b (towards a neighbouring Zr)", "isotope": "14N", "quadrupole_coupling_size_MHz": 0.858, "highest_NQR_line_MHz": 0.723}}}, "structure": {"cell": {"a": 7.246, "b": 10.216, "c": 3.572}, "sites": [["La", "2a", 0, 0, 0], ["La", "4f", 0.25, 0.25, 0.5], ["Zr", "2b", 0.5, 0, 0], ["N", "4h", 0.2763, 0, 0.5], ["N", "4i", 0, 0.2759, 0]], "relaxed_in": "r²SCAN", "starting_structure": "a guess, made by putting other elements into a known structure and scaling its cell"}, "ground_state": {"method": "r²SCAN", "program": "dft", "energy_above_hull_meV_per_atom": 64, "magnetic_order": "none"}, "notes_on_the_results": {"notes": ["By Löwdin's projections, N1's p orbital along the axis of Vzz holds 1.41 electrons, and the two across it 1.38 each on average; N2's p orbital along the axis of Vzz holds 1.37 electrons, and the two across it 1.40 each on average. These counts move charge from anions to cations, so they compare only between sites with like neighbours, and to about 0.03 electron. In our tests an imbalance of under 0.2 electron followed the gradient poorly.", "At La1, La2 and Zr, a coarser mesh of k-points may change the gradient by up to a quarter, or by 0.04 × 10²¹ V/m² where it is small."]}, "run_times": {"this_property": ["r²SCAN single point with electric field gradients, 2 runs (8 atoms): 10 s (1,500 k-points) and 17 s (2,880 k-points) on 16 vCPUs (AMD EPYC).", "r²SCAN single point (8 atoms, 704 k-points): 27 s on 4 vCPUs (AMD EPYC).", "Together these used 9.0 vCPU-minutes."]}}